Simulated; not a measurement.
{"formula": "Sr2InNbO6", "space_group": "P2_1/c", "property": "point defect", "of": {"defect": "O vacancy", "site": ["O", "4e", 0.2579, 0.7257, 0.4623]}, "method": {"name": "HSE06 supercell at one k-point, with the atoms held where r²SCAN left them after a search in PBEsol, and corrected for its size", "program": "VASP 6.6.1, with our DFT code for the band gap and the permittivities, and pydefect 0.10.1 for the correction", "known_error": "Seven anion vacancies' levels were 0.5 eV from measured ones on average."}, "notes": ["In such a compound of Nb, HSE06's gap may be too wide as well as too narrow, and the levels' depths err with it.", "The remaining notes are on the crystal's structure and ground state.", "In a wide-gap oxide of Ti, V, Nb, Ta, Mo or W, the gap in r²SCAN is typically 0 to 15% below the measured edge of absorption, by our tests."], "caution": "The crystal's structure or ground state is in some doubt; see the notes after the results.", "structure": {"cell": {"a": 5.734, "b": 5.769, "c": 9.947, "beta": 125.29}, "sites": [["Sr", "4e", 0.2435, 0.0303, 0.7496], ["In", "2a", 0, 0, 0], ["Nb", "2d", 0.5, 0, 0.5], ["O", "4e", 0.1909, 0.206, 0.4646], ["O", "4e", 0.2579, 0.7257, 0.4623], ["O", "4e", 0.33, 0.0162, 0.2605]], "relaxed_in": "r²SCAN", "starting_structure": "a measured one from the Crystallography Open Database"}, "values": {"host_band_gap_eV": 5.28, "stable_charges": [2, 0, -1], "further_charges_may_be_stable": true, "transition_levels": [{"charges": "+2/0", "above_valence_band_eV": 3.2, "below_conduction_band_eV": 2.07}, {"charges": "0/-1", "above_valence_band_eV": 4.38, "below_conduction_band_eV": 0.9}]}, "ground_state": {"method": "r²SCAN", "program": "our DFT code", "energy_above_hull_meV_per_atom": 0, "magnetic_order": "none"}, "notes_on_the_results": {"notes": ["Charges from +2 to −2 were calculated, in a supercell of 80 atoms whose images lie 11.5 Å apart. There, at one mean-value k-point, away from Γ, VASP relaxed 15 defect structures with PBEsol, and then, with r²SCAN, the best at each charge that the defect held. A relaxation stops, often at its first step in the second functional, once it is predicted to gain under 4 meV more in the first or 8 meV in the second, and that gain is counted. One that runs out of steps may have up to 50 meV left. The size correction (after Kumagai and Oba) uses a static permittivity of 23 to 26 by axis. Of three sites it is on the one that is lowest at a charge of +2, by 0.02 and 0.05 eV in PBEsol. Its other charges were started only there, and on another site its levels may differ.", "VASP then ran HSE06 on five of the defect's structures and on the perfect cell, with the atoms held. Those are the states that were stable in r²SCAN or might become so, and the hybrid hasn't tested any other charge. The valence-band top is the perfect cell's highest level, moved by r²SCAN's step from its k-point to the true top, and the gap of 5.3 eV is HSE06's by our DFT code.", "As the Fermi level rises through the gap, the defect's charge goes from +2 to 0, then −1. (+2/0) lies 3.20 eV above the valence-band top and 2.07 eV below the conduction-band bottom. It takes more than one electron at once, but there the charge +1 lies 0.02 eV higher, so near that a negative U isn't shown. (0/−1) lies 4.38 eV above the valence-band top and 0.90 eV below the conduction-band bottom.", "Counting from the valence-band top, the study from r²SCAN's energies, in the same gap, has (+2/+1) at 3.18 eV; (+1/0) at 3.19 eV; (0/−1) at 4.51 eV; (−1/−2) at 5.24 eV.", "At a charge of +2, its nearest Nb (at first 1.99 Å away) moves about 0.2 Å outwards, and its nearest In (at first 2.16 Å away) moves about 0.15 Å outwards. At a charge of 0, its nearest Nb (at first 1.99 Å away) moves about 0.05 Å outwards, and its nearest In (at first 2.16 Å away) moves about 0.5 Å inwards. At a charge of −1, with one unpaired electron and 82% of the atoms' spin on one Nb, its nearest Nb (at first 1.99 Å away) moves about 0.1 Å inwards, and its nearest In (at first 2.16 Å away) moves about 0.55 Å inwards.", "The remaining notes are on the crystal's structure and ground state.", "Learned potentials relaxed some other structures of this formula and put them higher, and DFT didn't calculate them, so one may still be lower."]}, "run_times": {"this_property": ["Our DFT code, r²SCAN single point (20 atoms, 36 k-points): 15 s on 4 vCPUs (AMD EPYC).", "Our DFT code, HSE06 single point with band energies (20 atoms, 24 k-points, bands at 5 k-points): 77 s on 16 vCPUs (AMD EPYC).", "Our DFT code, r²SCAN single point with band energies (20 atoms, 64 k-points, bands at 4 k-points): 15 s on 4 vCPUs (AMD EPYC).", "Our DFT code, r²SCAN DFPT Γ-point phonons, permittivity and Born charges with their ground state (20 atoms, 36 k-points, further k-points of its own for the field's response): 1.8 min on 16 vCPUs (Intel Xeon).", "pydefect, finite-size charge corrections, 20 runs: 2 to 3 s each on 4 vCPUs, summing to 50 s.", "Its runs, timed or not, include those on the perfect crystal, and the semilocal search for the defect's structures."]}}